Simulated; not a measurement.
{"series": "Fluorite oxides with 4 Sm on cation sites and 2 anion vacancies, in a cell of 32 formula units, stress-free", "what_changes": "the host", "about": "These values are gathered from the members' own records, and the series may have further members that aren't given here. A pair of members is compared in the methods that have both. The methods disagree on it if two put it in opposite orders, each by more than any stated margin, and it's otherwise too close to tell if one is within that margin. Signs are counted likewise. A percentage is null where the mean size is within the margin. Agreement between methods doesn't show that they're right.", "quantities": [{"quantity": "the monoclinic (P2₁/c) phase's energy over the polar phase's, in meV per formula unit", "methods_and_checks": ["DFT, from structures that the learned potential PET-MAD proposed. Each semilocal functional has its own relaxations, and any other method is a single point on those of r²SCAN+rVV10. The nearest checks against measurements follow, for r²SCAN+rVV10. The tetragonal phase's energy over the monoclinic's at 0 K, against the heats of that change in hot HfO2 and ZrO2: 28% too high on 2 values (mark 30%); the change is 98% off. This missed our marks. Whether the dopants with which one lab found a high remanent polarisation (Y, La, Sr, Ba, Nd, Sm and Er) favour polar over monoclinic HfO2, at 6.25%, more than those with a low one (Al, Ga, In, Mg, Co and Ni): 42 of 42 pairs go the right way. This met our marks. The order within either group wasn't tested. Which way HfO2's phases move with more Y, Sr, Ba, Mg or Ce, against experiment: 5 of 6 go the right way. This met our marks. The wrong one is Mg's."], "members": [{"member": "Hf0.5Zr0.5O2", "note": "Its own record lists a doubt. The cell that is listed as the polar phase is strongly distorted, and lies 40% of the way to the tetragonal phase.", "r²SCAN": -26.1, "PBEsol": -24.6, "LDA": -5.8, "HSE06": -35.3}, {"member": "HfO2", "r²SCAN+rVV10": -14.0, "r²SCAN": -29.0, "PBEsol": -28.0, "LDA": -15.8, "HSE06": -37.2}, {"member": "ZrO2", "note": "The polar phase isn't kept in LDA. Its own record lists a doubt. Of two searches for the stress-free polar phase, before any neutral vacancy was added, the less distorted cell was kept, which lay 19% of the way to another phase or variant. The other, at 44%, was 23 meV per formula unit lower in r²SCAN+rVV10.", "r²SCAN+rVV10": -21.8, "r²SCAN": -34.1, "PBEsol": -35.0, "HSE06": -44.8}]}, {"quantity": "the tetragonal (P4₂/nmc) phase's energy over the polar phase's, in meV per formula unit", "methods_and_checks": ["DFT, from structures that the learned potential PET-MAD proposed. Each semilocal functional has its own relaxations, and any other method is a single point on those of r²SCAN+rVV10. The nearest checks against measurements follow, for r²SCAN+rVV10. The tetragonal phase's energy over the monoclinic's at 0 K, against the heats of that change in hot HfO2 and ZrO2: 28% too high on 2 values (mark 30%); the change is 98% off. This missed our marks. Whether the dopants with which one lab found a high remanent polarisation (Y, La, Sr, Ba, Nd, Sm and Er) favour polar over monoclinic HfO2, at 6.25%, more than those with a low one (Al, Ga, In, Mg, Co and Ni): 42 of 42 pairs go the right way. This met our marks. The order within either group wasn't tested. Which way HfO2's phases move with more Y, Sr, Ba, Mg or Ce, against experiment: 5 of 6 go the right way. This met our marks. The wrong one is Mg's."], "members": [{"member": "Hf0.5Zr0.5O2", "note": "In r²SCAN+rVV10 the tetragonal cell is nearer to the cubic phase than to the tetragonal one. Its own record lists a doubt. The cell that is listed as the polar phase is strongly distorted, and lies 40% of the way to the tetragonal phase. The cell that is listed as tetragonal is so only on average. It has distorted with the cell's own period, and only 62% of the Hf and Zr that could have eight bonds keep them. An undistorted tetragonal phase would lie higher.", "r²SCAN": -22.4, "PBEsol": -26.3, "LDA": -36.6, "HSE06": -21.8}, {"member": "HfO2", "note": "In r²SCAN+rVV10 the tetragonal cell is nearer to the cubic phase than to the tetragonal one. Its own record lists a doubt. The cell that is listed as tetragonal is so only on average. It has distorted with the cell's own period, and only 62% of the Hf and Zr that could have eight bonds keep them. An undistorted tetragonal phase would lie higher.", "r²SCAN+rVV10": -16.5, "r²SCAN": -9.8, "PBEsol": -15.6, "LDA": -27.9, "HSE06": -13.2}, {"member": "ZrO2", "note": "The polar phase isn't kept in LDA. Its own record lists a doubt. Of two searches for the stress-free polar phase, before any neutral vacancy was added, the less distorted cell was kept, which lay 19% of the way to another phase or variant. The other, at 44%, was 23 meV per formula unit lower in r²SCAN+rVV10.", "r²SCAN+rVV10": -56.3, "r²SCAN": -46.8, "PBEsol": -51.2, "HSE06": -44.9}]}, {"quantity": "the polar phase's gap, in eV", "methods_and_checks": ["DFT, from structures that the learned potential PET-MAD proposed. Each semilocal functional has its own relaxations, and any other method is a single point on those of r²SCAN+rVV10. The gap counts a defect's level. The nearest checks against measurements follow. The HSE06 gap, against a film of Hf0.5Zr0.5O2: 6% too high on 1 value (mark 10%). This met our marks."], "members": [{"member": "Hf0.5Zr0.5O2", "note": "Its own record lists a doubt. The cell that is listed as the polar phase is strongly distorted, and lies 40% of the way to the tetragonal phase.", "r²SCAN+rVV10": 4.18, "r²SCAN": 4.23, "PBEsol": 3.69, "LDA": 3.65, "HSE06": 5.29}, {"member": "HfO2", "r²SCAN+rVV10": 4.21, "r²SCAN": 4.27, "PBEsol": 3.79, "LDA": 3.77, "HSE06": 5.35}, {"member": "ZrO2", "note": "The polar phase isn't kept in LDA. Its own record lists a doubt. Of two searches for the stress-free polar phase, before any neutral vacancy was added, the less distorted cell was kept, which lay 19% of the way to another phase or variant. The other, at 44%, was 23 meV per formula unit lower in r²SCAN+rVV10.", "r²SCAN+rVV10": 3.95, "r²SCAN": 4.01, "PBEsol": 3.53, "HSE06": 5.05}], "agreement": {"margin": 0.03, "all methods": {"on_each_member's_sign": {"agree": 3, "disagree": 0}, "on_each_pair's_order": {"agree": 2, "disagree": 0, "too_close_to_tell": 1}}, "r²SCAN against r²SCAN+rVV10": {"on_each_member's_sign": {"agree": 3, "disagree": 0}, "on_each_pair's_order": {"agree": 2, "disagree": 0, "too_close_to_tell": 1}, "mean_difference": 0.0567, "mean_absolute_difference_as_percent_of_the_mean_size": 1.4, "mean_absolute_difference_in_changes_between_members_as_percent_of_their_mean_size": 3.8}, "PBEsol against r²SCAN+rVV10": {"on_each_member's_sign": {"agree": 3, "disagree": 0}, "on_each_pair's_order": {"agree": 2, "disagree": 0, "too_close_to_tell": 1}, "mean_difference": -0.443, "mean_absolute_difference_as_percent_of_the_mean_size": 10.8, "mean_absolute_difference_in_changes_between_members_as_percent_of_their_mean_size": 26.9}, "HSE06 against r²SCAN+rVV10": {"on_each_member's_sign": {"agree": 3, "disagree": 0}, "on_each_pair's_order": {"agree": 2, "disagree": 0, "too_close_to_tell": 1}, "mean_difference": 1.12, "mean_absolute_difference_as_percent_of_the_mean_size": 27.1, "mean_absolute_difference_in_changes_between_members_as_percent_of_their_mean_size": 15.4}, "LDA against r²SCAN+rVV10": {"on_each_member's_sign": {"agree": 2, "disagree": 0}, "on_each_pair's_order": {"agree": 0, "disagree": 0, "too_close_to_tell": 1}, "mean_difference": -0.485, "mean_absolute_difference_as_percent_of_the_mean_size": 11.6, "mean_absolute_difference_in_changes_between_members_as_percent_of_their_mean_size": 300.0}}}]}